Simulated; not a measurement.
{"formula": "Li2O2", "space_group": "P6_3/mmc", "property": "doping limits", "method": {"name": "r²SCAN supercells of the charged native defects, at one k-point, corrected for their size, and set against HSE06's band edges", "program": "VASP 6.6.1, with our DFT code for the band edges and the permittivity, and pydefect 0.10.1 for the correction", "known_error": "Where two crystals' limits differed by 0.75 eV or more, the one with the lower value had reached the higher measured carrier density in 26 of 26 p-type pairs, mostly against three oxides, and 36 of 47 n-type ones, and in wide gaps the limits can be too hopeful by 0.7 eV or more."}, "notes": ["A limit is the Fermi level at which the first of these native defects costs nothing, and says nothing of whether a dopant dissolves or is shallow.", "The remaining notes are on the crystal's structure and ground state.", "The gap in r²SCAN is typically 20 to 30% too narrow, by our tests."], "caution": "Some of these results are doubtful; see the notes after them.", "values": {"host_band_gap_eV": 4.44, "p_type_limit_above_valence_band_eV": -0.69, "n_type_limit_below_conduction_band_eV": 2.21, "growth_for_these_limits": "the one that needs the least gas", "are_only_lower_bounds": true}, "structure": {"cell": {"a": 3.112, "c": 7.595}, "sites": [["Li", "2a", 0, 0, 0], ["Li", "2c", "1/3", "2/3", 0.25], ["O", "4f", "1/3", "2/3", 0.6494]], "relaxed_in": "r²SCAN", "starting_structure": "a calculated one from the Materials Project"}, "ground_state": {"method": "r²SCAN", "program": "our DFT code", "energy_above_hull_meV_per_atom": 0, "magnetic_order": "none"}, "notes_on_the_results": {"notes": ["The limits are from vacancies of Li and O; the vacancy of a whole O₂ group; interstitial Li and O; the antisites Li on O and O on Li. Net charges are in brackets, with any spin. The elements' usual charges are no guide here, so each is taken with its electrons paired at growing charges of both signs, up to one that is too great for it, and beyond 4 only as far as its ions' full charges lead. One that involves only Li keeps its usual charge, though. Unpaired electrons are tried where one of those states has a level for them. A listed state needn't be the defect's stable one anywhere in the gap, and at a high charge may include carriers that the host traps beside it. A defect that rebuilds its bonds in a way that wasn't calculated may cost less, which would make a limit too hopeful. No group was calculated as an interstitial. The supercell has 96 atoms, and its images lie 9.8 Å apart. There, at one k-point, VASP relaxed 56 defect structures with PBEsol, and then, with r²SCAN, each defect's best at each charge that it held. A relaxation stops, often at its first step in the second functional, once it is predicted to gain under 4 meV more in the first or 8 meV in the second, and that gain is counted. One that runs out of steps may have up to 50 meV left. The size correction (after Kumagai and Oba) uses a static permittivity of 7.2 to 11.5 by axis.", "Aligned by the mean electrostatic potential, HSE06's valence-band top lies 0.91 eV below r²SCAN's, and its conduction-band bottom 0.73 eV above r²SCAN's, whose gap is 2.80 eV with the supercell's settings. The chemical potentials are bounded by the crystal's competing phases, calculated in our DFT code with r²SCAN at 0 K, and by O₂ at 1000 K and 1 bar, with free energies from CODATA and the NIST-JANAF tables. Any lower form of its own formula is ignored.", "p-type limit: −0.69 eV, counted from the valence-band top into the gap, and so inside the band. Only with the Fermi level there would the O₂ vacancy (2+) cost nothing. In a gap this wide, the error in that edge leaves it open whether p-type doping is hindered. This is with chemical potentials, counted from the elements at 0 K, of −2.89 eV for Li and −0.16 eV for O, in equilibrium with solid Li₂O from the Materials Project. By these energies the crystal can't form from O₂ at 1000 K and 1 bar (−1.10 eV for O), so the growth that needs the least of that gas is taken, whether or not it is the best. For p-type doping it is usually the worst.", "In that growth, with the Fermi level at the valence-band top, the formation energies, in the order in which the donors would pin it, are 1.38 eV for the O₂ vacancy (2+), 0.80 eV for interstitial Li (+), 1.00 eV for Li on O (+) and 3.20 eV for the O₂ vacancy (+, spin 1/2). Around the O₂ vacancy (2+), its 3 nearest Li (at first 1.80 Å away) move about 0.3 Å outwards, counted from where the group's middle was.", "n-type limit: 2.21 eV, counted from the conduction-band bottom into the gap. With the Fermi level there, the Li vacancy (−) costs nothing. This is in the same growth.", "In that growth, with the Fermi level at the conduction-band bottom, the formation energies, in the order in which the acceptors would pin it, are −2.21 eV for the Li vacancy (−), −1.69 eV for the O vacancy (−, spin 1/2), −3.35 eV for the O vacancy (2−), −4.72 eV for O on Li (3−), −4.68 eV for the O vacancy (3−, spin 1/2), −5.73 eV for interstitial O (4−), −4.12 eV for interstitial O (3−, spin 1/2), −5.45 eV for the O vacancy (4−), −2.70 eV for the O₂ vacancy (2−), −3.31 eV for Li on O (3−, spin 1), −4.27 eV for Li on O (4−, spin 1/2), −2.05 eV for Li on O (2−, spin 3/2), −1.00 eV for O on Li (−), −1.91 eV for interstitial O (2−), −3.08 eV for the O₂ vacancy (4−), −1.71 eV for the O₂ vacancy (3−, spin 1/2), −0.19 eV for interstitial O (−, spin 1/2), −0.17 eV for the O₂ vacancy (−, spin 1/2) and 0.13 eV for Li on O (−). Around the Li vacancy (−), its 6 nearest O (at first 1.95 Å away) move about 0.05 Å outwards.", "HSE06 often falls short in a gap this wide. DD-RSH-CAM, a hybrid whose exact exchange follows the crystal's screening in r²SCAN, puts the band edges 7.3 eV apart, by our DFT code and without spin–orbit coupling. In oxides that is often 0.5 eV or more too wide. With its edges in place of HSE06's, the same defects would give a p-type limit of 1.11 eV and an n-type limit of 3.30 eV. That can't be trusted across so large a difference, but the limits from HSE06 are probably too hopeful.", "The O vacancy (2+), the O vacancy (+), the O₂ vacancy (4+), the O₂ vacancy (3+), interstitial O (2+), interstitial O (+), Li on O (3+), Li on O (2+) and O on Li (+) are left out, since each doesn't hold that charge here, and takes electrons from the valence band or from distant atoms.", "A self-trapped hole in the perfect crystal, which isn't counted here, costs nothing with the Fermi level 0.83 eV above the valence-band top, so by this method it pins the Fermi level there first."]}, "run_times": {"this_property": ["Our DFT code, r²SCAN single point (8 atoms, 192 k-points): 2 s on 4 vCPUs (AMD EPYC).", "Our DFT code, HSE06 single point with band energies (8 atoms, 192 k-points, bands at 1 k-point): 17 s on 16 vCPUs (AMD EPYC).", "Our DFT code, r²SCAN single point with band energies (8 atoms, 324 k-points, bands at 4 k-points): 4 s on 4 vCPUs (AMD EPYC).", "Our DFT code, r²SCAN DFPT Γ-point phonons, permittivity and Born charges with their ground state (8 atoms, 324 k-points, 400-point k-mesh for the field's response in a reduced basis): 61 s on 16 vCPUs (Intel Xeon).", "pydefect, finite-size charge corrections, 81 runs: 2 to 3 s each on 4 vCPUs, summing to 3.5 min.", "Our DFT code, r²SCAN DFPT permittivity and Born charges with their ground state (8 atoms, 324 k-points, 400-point k-mesh for the field's response in a reduced basis): 41 s on 4 vCPUs (AMD EPYC).", "Our DFT code, RPA@r²SCAN dielectric matrix at one q-point with its ground state (8 atoms, 9 k-points, 572 empty bands, 150 eV screening cutoff): 6 s on 4 vCPUs (Intel Xeon).", "Our DFT code, DD-RSH-CAM single point (8 atoms, 192 k-points): 8 s on 16 vCPUs (AMD EPYC).", "Our DFT code, DD-RSH-CAM's screened stand-in single point with band energies (8 atoms, 192 k-points, bands at 1 k-point): 12 s on 16 vCPUs (Intel Xeon).", "Its runs, timed or not, include those on the perfect crystal, and any on an element, but not those behind its hull of competing phases."]}}